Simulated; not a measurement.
{"formula": "SrAlAmO4", "space_group": "I4mm", "property": "band gap", "method": {"name": "HSE06, without phonons or spin–orbit coupling", "program": "our DFT code", "known_error": "We have no test on such magnets, and in our tests on four magnetic dioxides of actinides HSE06 missed the measured gap by 0.3 eV on average."}, "notes": ["Whether the gap is direct is judged in the zone of the magnetic cell, which is twice as large as the crystal's primitive cell and folds its bands.", "With americium this gap may depend on the code: in our one test, of its diiodide, VASP's was 0.4 eV narrower than our DFT code's.", "HSE06 with spin–orbit coupling isn't set up here for magnets.", "Spin–orbit coupling, which is left out, splits a partly filled f shell, and may change this gap markedly.", "The remaining notes are on the crystal's structure and ground state.", "Nearly all the compounds of Am from which the hull is built are copies of like elements' compounds, so a missing competing phase is likelier than usual.", "A partly filled 5f shell has several states in r²SCAN, and a calculation can end in one that is up to 0.1 eV per atom above the lowest, with another gap and another ranking of the magnetic orders. In our tests against measurement, r²SCAN bound trivalent americium too weakly, by about 0.8 eV for each Am atom, and tetravalent by 0.4. So it can make americium divalent where it really isn't.", "The ground state's moments on americium are the spins alone, without the orbital moments that spin–orbit coupling brings. In trivalent americium, the usual kind, the orbital moment cancels the spin, so americium may really have no moment.", "r²SCAN puts the filled 5f levels of americium too high and the empty ones too low, so the real gap may be much wider than r²SCAN's, as it was by 1.5 to 2 eV in our tests of three dioxides.", "r²SCAN can choose the wrong magnetic order, or give one to a crystal that really has none."], "caution": "Some of these results are doubtful; see the notes after them.", "structure": {"cell": {"a": 3.73, "c": 12.337}, "sites": [["Sr", "2a", 0, 0, 0], ["Al", "2a", 0, 0, 0.3599], ["Am", "2a", 0, 0, 0.7148], ["O", "2a", 0, 0, 0.1969], ["O", "2a", 0, 0, 0.5224], ["O", "4b", 0, 0.5, 0.3511]], "relaxed_in": "r²SCAN", "starting_structure": "a guess, made by putting other elements into another crystal's structure, with its cell estimated from like compounds, by learned potentials and a fit to DFT's volumes"}, "values": {"band_gap_eV": 3.04, "gap_type": "indirect", "least_direct_gap_eV": 3.23, "band_gap_with_spin_orbit_eV": null}, "ground_state": {"method": "r²SCAN", "program": "our DFT code", "energy_above_hull_meV_per_atom": 18, "band_gap_eV": 0.43, "magnetic_order": "antiferromagnetic"}, "notes_on_the_results": {"notes": ["HSE06's state is the lower of two that were found with the d or f orbitals filled differently, by 11 meV per atom.", "The remaining notes are on the crystal's structure and ground state.", "In its magnetic order, a distortion strains the crystal by up to 0.7%, which is averaged out in the structure that is given."]}, "run_times": {"this_property": ["Our DFT code, HSE06 single point with band energies, 2 runs (14 atoms, 48 k-points, bands at 2 k-points, spin-polarised): 1.9 to 2.1 min each on 16 vCPUs (AMD EPYC).", "Our DFT code, PBEsol+U single point, 2 runs (14 atoms, 3×3×3 k-mesh, spin-polarised): 9 to 15 s each on 4 vCPUs (Intel Xeon).", "Our DFT code, PBEsol+U search for the lowest filling of the orbitals (14 atoms, 3×3×3 k-mesh, spin-polarised, light settings): 71 s on 4 vCPUs (Intel Xeon).", "Together these used 71 vCPU-minutes."]}}